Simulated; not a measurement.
{"formula": "CuAu4Ge", "space_group": "C2/m", "property": "electric field gradients and quadrupole couplings", "method": {"name": "r²SCAN", "program": "dft", "known_error": "These runs use's own PAW data, which differ from the ground state's."}, "notes": ["The gradients are for atoms at rest. Vzz is the tensor's principal value of largest size. A coupling is the size of eQVzz/h, for the isotope's tabulated quadrupole moment Q (Stone, IAEA, INDC(NDS)-0833, 2021). A site's number counts its element's sites in the structure's order.", "Spin–orbit coupling is left out, which can move the gradients at and beside Au. In our tests it moved some heavy elements' by next to nothing, and Bi's in Bi₂Se₃ by over half."], "caution": "Some of these results are doubtful; see the notes after them.", "values": {"sites": {"Cu": {"Vzz_1e21_V_per_m2": -2.27, "asymmetry": 0.9, "isotope": "63Cu", "quadrupole_coupling_size_MHz": 12.1, "highest_NQR_line_MHz": 6.82}, "Au1": {"Vzz_1e21_V_per_m2": 4.67, "asymmetry": 0.06, "Vzz_axis": "towards a neighbouring Au", "isotope": "197Au", "quadrupole_coupling_size_MHz": 61.8, "highest_NQR_line_MHz": 30.9}, "Au2": {"Vzz_1e21_V_per_m2": -11.2, "asymmetry": 0.82, "Vzz_axis": "along b", "isotope": "197Au", "quadrupole_coupling_size_MHz": 148, "highest_NQR_line_MHz": 82.0}, "Ge": {"Vzz_1e21_V_per_m2": 7.26, "asymmetry": 0.38, "isotope": "73Ge", "quadrupole_coupling_size_MHz": 34.4, "highest_NQR_line_MHz": 5.67}}}, "structure": {"cell": {"a": 7.911, "b": 4.565, "c": 5.826, "beta": 91.93}, "sites": [["Cu", "2a", 0, 0, 0], ["Au", "4i", 0.1708, 0, 0.6118], ["Au", "4i", 0.3348, 0, 0.086], ["Ge", "2d", 0, 0.5, 0.5]], "relaxed_in": "r²SCAN", "starting_structure": "a calculated one from the Alexandria database"}, "ground_state": {"method": "r²SCAN", "program": "dft", "energy_above_hull_meV_per_atom": 103, "magnetic_order": "none"}, "notes_on_the_results": {"notes": ["By Löwdin's projections in the DFT code, Au1's d orbitals hold 9.69 electrons, and dxy + dx²−y² − (dxz + dyz)/2 − dz² is +0.02, with z along the axis of Vzz; Au2's d orbitals hold 9.74 electrons, and dxy + dx²−y² − (dxz + dyz)/2 − dz² is 0.00, with z along the axis of Vzz. These counts move charge from anions to cations, so they compare only between sites with like neighbours, and to about 0.03 electron. A positive imbalance makes Vzz more positive, but uneven p orbitals, which aren't counted, often outweigh it.", "The gradient at Au1 and Au2 is less sure than the known error says. Those of linear gold(I) were 11 to 38% too small, and those of square-planar gold(III) up to 1.9 mm/s off, most of all where the measured one is near zero.", "At Cu and Ge, a coarser mesh of k-points may change the gradient by up to a quarter, or by 0.04 × 10²¹ V/m² where it is small.", "Where the asymmetry is near 1, Vzz's sign and axis say little."]}, "run_times": {"this_property": ["r²SCAN single point with electric field gradients (6 atoms, 3,888 k-points): 77 s on 16 vCPUs (Intel Xeon).", "r²SCAN single point with electric field gradients on a coarser k-mesh as a check (6 atoms, 1,728 k-points): 91 s on 4 vCPUs (Intel Xeon).", "r²SCAN single point (6 atoms, 847 k-points): 61 s on 4 vCPUs (Intel Xeon).", "Together these used 31 vCPU-minutes."]}}